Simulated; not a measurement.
{"formula": "CaMg4Ge2", "space_group": "P4_2/mnm", "property": "electric field gradients and quadrupole couplings", "method": {"name": "r²SCAN", "program": "dft", "known_error": "In our tests on 74 crystals, 83 quadrupole couplings of various elements lay typically 10% from the measured ones, and within 25% four times in five, though small ones can be far off."}, "notes": ["The gradients are for atoms at rest. Vzz is the tensor's principal value of largest size. A coupling is the size of eQVzz/h, for the isotope's tabulated quadrupole moment Q (Stone, IAEA, INDC(NDS)-0833, 2021)."], "caution": "Some of these results are doubtful; see the notes after them.", "values": {"sites": {"Ca": {"Vzz_1e21_V_per_m2": 0.7, "asymmetry": 0.16, "isotope": "43Ca", "quadrupole_coupling_size_MHz": 0.688, "highest_NQR_line_MHz": 0.147}, "Mg": {"Vzz_1e21_V_per_m2": 0.7, "asymmetry": 0.92, "Vzz_axis": "at right angles to c", "isotope": "25Mg", "quadrupole_coupling_size_MHz": 3.37, "highest_NQR_line_MHz": 0.904}, "Ge": {"Vzz_1e21_V_per_m2": -4.52, "asymmetry": 0.83, "isotope": "73Ge", "quadrupole_coupling_size_MHz": 21.4, "highest_NQR_line_MHz": 3.37}}}, "structure": {"cell": {"a": 8.489, "c": 4.282}, "sites": [["Ca", "2a", 0, 0, 0], ["Mg", "8i", 0.1632, 0.5908, 0], ["Ge", "4f", 0.2932, 0.2932, 0]], "relaxed_in": "r²SCAN", "starting_structure": "a calculated one from the Alexandria database"}, "ground_state": {"method": "r²SCAN", "program": "dft", "energy_above_hull_meV_per_atom": 70, "magnetic_order": "none"}, "notes_on_the_results": {"notes": ["At Ca and Ge, a coarser mesh of k-points may change the gradient by up to a quarter, or by 0.04 × 10²¹ V/m² where it is small.", "Where the asymmetry is near 1, Vzz's sign and axis say little."]}, "run_times": {"this_property": ["r²SCAN single point with electric field gradients (14 atoms, 648 k-points): 13 s on 16 vCPUs (AMD EPYC).", "r²SCAN single point with electric field gradients (14 atoms, 256 k-points): 19 s on 4 vCPUs (AMD EPYC).", "Together these used 4.7 vCPU-minutes."]}}